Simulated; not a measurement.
{"material": "β-Al₁.₂₅In₀.₅Ga₀.₂₅O₃/β-Al₁.₅In₀.₂₅Ga₀.₂₅O₃ on β-Ga₂O₃(−201)", "family": "junctions of β-Ga₂O₃'s alloys", "design": {"substrate": "beta-Ga2O3", "face": "-201", "first": "beta-Al1.25In0.5Ga0.25O3", "second": "beta-Al1.5In0.25Ga0.25O3"}, "junction": "β-Al₁.₂₅In₀.₅Ga₀.₂₅O₃/β-Al₁.₅In₀.₂₅Ga₀.₂₅O₃ on β-Ga₂O₃(−201)", "structure": "β-gallia", "substrate": "β-Ga₂O₃", "face": "(−201)", "method": {"program": "dft", "version": "0.2.0 for most permittivities and relaxations of superlattices", "settings": "PAW at 520 eV. Each layer is relaxed in r²SCAN as a strained bulk crystal. Its band edges are those of a dielectric-dependent hybrid, which is PBE0 with its share of exact exchange set once to the inverse of the layer's electronic permittivity in r²SCAN. r²SCAN adds the shifts from a finer k-mesh and from spin–orbit coupling. The potentials at the atoms of an r²SCAN superlattice line up the two layers, whose middles are held while the interfaces relax, and the barriers are the mean of its two interfaces'."}, "check_against_measurements": {"summary": "The barrier for electrons was compared with 10 measured junctions of β-(Al,Ga)₂O₃ on β-Ga₂O₃ (Bhuiyan et al., 2020, 2021 and 2023; Wakabayashi et al., 2018), each a valence offset from photoemission plus measured gaps, with up to 52% Al, which was rounded to eighths. Its mean error was 0.07 eV in a value and 0.12 eV in a change between two junctions, but nine of the ten come from one laboratory and are uncertain by 0.15 to 0.2 eV, and four are on (100), which isn't offered here since its calculated value depends by up to 0.2 eV on where the alloy's cell is cut. The barrier for holes, on which the type of alignment rests, failed its check, and the face's effect, alloys with In or more Al, other substrates and the gaps are unchecked.", "properties": {"barrier for electrons": {"bar": "met", "least_change_taken_as_resolved": "0.2 eV"}}, "failed": {"barrier for holes": "an error in a change of 0.133 eV, against a bar of 0.06 and 0.125 for predicting no change"}}, "warnings": "An alloy is one small ordered cell, the interfaces are undoped, and the atoms don't vibrate. Whether a layer could be grown, or would relax its strain, separate or take another structure, is untested.", "definitions": "The barrier for electrons is the second layer's conduction edge less the first's, and that for holes is the first's valence edge less the second's. Of the four methods, the last is the result, and the only one that the check against measurements speaks of. The substrate only sets the lattice in the plane. Strain is positive under tension, against a lattice that in an alloy is interpolated linearly between calculated ones.", "barriers_from_the_first_layer_into_the_second_eV": {"r²SCAN": {"electrons": 0.333, "holes": 0.204}, "HSE06": {"electrons": 0.335, "holes": 0.214}, "dielectric-dependent hybrid": {"electrons": 0.381, "holes": 0.287}, "that hybrid with spin–orbit coupling": {"electrons": 0.381, "holes": 0.286}}, "calculated_alignment": "straddling (type I)", "layers": [{"material": "β-Al₁.₂₅In₀.₅Ga₀.₂₅O₃", "is_an_ordered_model_of_an_alloy": true, "strains_along_the_cell_vectors_in_the_plane_percent": [-1.17, -0.43], "principal_strains_in_the_plane_percent": [-1.17, -0.43], "strain_along_the_growth_percent": 1.04, "mean_bonds_A": {"In–O": 2.131, "Al–O": 1.967, "Al–O in tetrahedra": 1.781, "Ga–O in tetrahedra": 1.821}, "electronic_permittivity_r2scan": 3.32, "share_of_exact_exchange": 0.301, "orbitals_of_the_edges_r2scan": {"valence": {"O 2p": 0.97, "Al 3p": 0.019}, "conduction": {"O 2s": 0.272, "O 2p": 0.119, "In 5s": 0.265, "In 5p": 0.023, "Al 3s": 0.17, "Al 3p": 0.009, "Ga 4s": 0.141}}, "gap_eV": {"r²SCAN": 3.265, "HSE06": 4.337, "dielectric-dependent hybrid": 5.584, "that hybrid with spin–orbit coupling": 5.586}, "structure_before_relaxing_A": {"symbols": ["O", "O", "O", "O", "O", "O", "O", "O", "O", "O", "O", "O", "In", "Al", "In", "Al", "Al", "Al", "Al", "Ga"], "cell": [[14.736743, 0.0, 0.0], [0.0, 3.039, 0.0], [3.444544, 0.0, 4.696088]], "positions": [[3.296923, 0.0, 1.019051], [10.665294, 1.5195, 1.019051], [13.062981, 0.0, 1.033139], [5.694609, 1.5195, 1.033139], [8.222229, 0.0, 1.244463], [15.590601, 1.5195, 1.244463], [9.959059, 0.0, 3.451625], [2.590687, 1.5195, 3.451625], [5.118307, 0.0, 3.662949], [12.486679, 1.5195, 3.662949], [14.884365, 0.0, 3.677037], [7.515993, 1.5195, 3.677037], [5.03116, 0.0, 0.028177], [12.399532, 1.5195, 0.028177], [13.150128, 0.0, 4.667912], [5.781756, 1.5195, 4.667912], [14.736586, 0.0, 1.807994], [7.368214, 1.5195, 1.807994], [3.444702, 0.0, 2.888094], [10.813073, 1.5195, 2.888094]]}, "structure_after_relaxing_A": {"symbols": ["O", "O", "O", "O", "O", "O", "O", "O", "O", "O", "O", "O", "In", "Al", "In", "Al", "Al", "Al", "Al", "Ga"], "cell": [[14.736743, 0.0, 0.0], [0.0, 3.039, 0.0], [3.430184, 0.0, 4.722011]], "positions": [[3.095505, 0.0, 1.123852], [10.918513, 1.5195, 0.992633], [13.229359, -0.0, 0.895846], [5.720578, 1.5195, 1.208305], [8.084279, 0.0, 1.398273], [15.520589, 1.5195, 1.27329], [10.021663, -0.0, 3.37841], [2.645405, 1.5195, 3.436139], [4.931233, 0.0, 3.813893], [12.537197, 1.5195, 3.503108], [15.072173, -0.0, 3.593595], [7.247699, 1.5195, 3.686165], [4.952433, 0.0, 0.028841], [12.579354, 1.5195, -0.063637], [13.196199, 0.0, 4.73338], [5.581914, 1.5195, 4.759197], [14.77426, -0.0, 1.795963], [7.295147, 1.5195, 1.911477], [3.383187, 0.0, 2.924111], [10.882584, 1.5195, 2.827267]]}}, {"material": "β-Al₁.₅In₀.₂₅Ga₀.₂₅O₃", "is_an_ordered_model_of_an_alloy": true, "strains_along_the_cell_vectors_in_the_plane_percent": [1.06, 1.67], "principal_strains_in_the_plane_percent": [1.06, 1.67], "strain_along_the_growth_percent": -0.96, "mean_bonds_A": {"In–O": 2.138, "Al–O": 1.962, "Al–O in tetrahedra": 1.785, "Ga–O in tetrahedra": 1.833}, "electronic_permittivity_r2scan": 3.22, "share_of_exact_exchange": 0.311, "orbitals_of_the_edges_r2scan": {"valence": {"O 2p": 0.978, "Al 3p": 0.014}, "conduction": {"O 2s": 0.277, "O 2p": 0.114, "In 5s": 0.217, "Al 3s": 0.205, "Al 3p": 0.02, "Ga 4s": 0.161}}, "gap_eV": {"r²SCAN": 3.802, "HSE06": 4.886, "dielectric-dependent hybrid": 6.253, "that hybrid with spin–orbit coupling": 6.254}, "structure_before_relaxing_A": {"symbols": ["O", "O", "O", "O", "O", "O", "O", "O", "O", "O", "O", "O", "In", "Al", "Al", "Al", "Al", "Ga", "Al", "Al"], "cell": [[14.736743, 0.0, 0.0], [0.0, 3.039, 0.0], [3.350429, 0.0, 4.577417]], "positions": [[3.2765, 0.0, 0.9933], [10.644872, 1.5195, 0.9933], [13.042275, 0.0, 1.007032], [5.673904, 1.5195, 1.007032], [8.197289, 0.0, 1.213016], [15.56566, 1.5195, 1.213016], [9.889884, 0.0, 3.364402], [2.521513, 1.5195, 3.364402], [5.044898, 0.0, 3.570385], [12.413269, 1.5195, 3.570385], [14.810673, 0.0, 3.584118], [7.442301, 1.5195, 3.584118], [5.030595, 0.0, 0.027465], [12.398967, 1.5195, 0.027465], [13.056577, 0.0, 4.549953], [5.688206, 1.5195, 4.549953], [14.700352, 0.0, 1.762306], [7.33198, 1.5195, 1.762306], [3.386821, 0.0, 2.815112], [10.755193, 1.5195, 2.815112]]}, "structure_after_relaxing_A": {"symbols": ["O", "O", "O", "O", "O", "O", "O", "O", "O", "O", "O", "O", "In", "Al", "Al", "Al", "Al", "Ga", "Al", "Al"], "cell": [[14.736743, 0.0, 0.0], [0.0, 3.039, 0.0], [3.440935, 0.0, 4.570713]], "positions": [[3.084314, -0.0, 1.064401], [10.788732, 1.5195, 0.976415], [13.104851, 0.0, 0.944499], [5.784194, 1.5195, 1.119047], [8.404856, 0.0, 1.213363], [15.464205, 1.5195, 1.242349], [10.227265, 0.0, 3.27485], [2.532808, 1.5195, 3.361955], [4.88641, -0.0, 3.668594], [12.555547, 1.5195, 3.623515], [14.881573, 0.0, 3.546392], [7.290016, 1.5195, 3.538055], [5.007971, -0.0, -0.038452], [12.420616, 1.5195, -0.009741], [13.264248, 0.0, 4.544385], [5.58575, 1.5195, 4.584076], [14.69532, -0.0, 1.741834], [7.486355, 1.5195, 1.688648], [3.307536, -0.0, 2.854446], [11.004213, 1.5195, 2.7685]]}}], "superlattice": {"thicknesses_A": {"β-Al₁.₂₅In₀.₅Ga₀.₂₅O₃": 14.2, "β-Al₁.₅In₀.₂₅Ga₀.₂₅O₃": 13.7}, "atoms_held": [1, 4, 7, 10, 13, 16, 19, 22, 25, 28, 31, 34, 37, 40, 43, 46, 49, 52, 55, 58, 61, 64, 67, 70, 73, 76, 79, 82, 85, 88, 91, 94, 97, 100, 103, 106, 109, 112, 115, 118], "structure_before_relaxing_A": {"symbols": ["O", "O", "O", "O", "O", "O", "O", "O", "O", "O", "O", "O", "O", "O", "O", "O", "O", "O", "O", "O", "O", "O", "O", "O", "O", "O", "O", "O", "O", "O", "O", "O", "O", "O", "O", "O", "In", "In", "In", "Al", "Al", "Al", "In", "In", "In", "Al", "Al", "Al", "Al", "Al", "Al", "Al", "Al", "Al", "Al", "Al", "Al", "Ga", "Ga", "Ga", "O", "O", "O", "O", "O", "O", "O", "O", "O", "O", "O", "O", "O", "O", "O", "O", "O", "O", "O", "O", "O", "O", "O", "O", "O", "O", "O", "O", "O", "O", "O", "O", "O", "O", "O", "O", "In", "In", "In", "Al", "Al", "Al", "Al", "Al", "Al", "Al", "Al", "Al", "Al", "Al", "Al", "Ga", "Ga", "Ga", "Al", "Al", "Al", "Al", "Al", "Al"], "cell": [[14.736743, 0.0, 0.0], [0.0, 3.039, 0.0], [5.876614, 0.0, 27.878172]], "positions": [[3.095505, 0.0, 1.123852], [6.525689, 0.0, 5.845863], [9.955873, 0.0, 10.567874], [10.918513, 1.5195, 0.992633], [14.348697, 1.5195, 5.714644], [3.042138, 1.5195, 10.436655], [13.229359, 0.0, 0.895846], [1.9228, 0.0, 5.617857], [5.352984, 0.0, 10.339868], [5.720578, 1.5195, 1.208305], [9.150762, 1.5195, 5.930316], [12.580946, 1.5195, 10.652327], [8.084279, 0.0, 1.398273], [11.514463, 0.0, 6.120284], [14.944647, 0.0, 10.842295], [0.783846, 1.5195, 1.27329], [4.21403, 1.5195, 5.995301], [7.644214, 1.5195, 10.717312], [10.021663, 0.0, 3.37841], [13.451847, 0.0, 8.100421], [16.882031, 0.0, 12.822432], [2.645405, 1.5195, 3.436139], [6.075589, 1.5195, 8.15815], [9.505773, 1.5195, 12.880161], [4.931233, 0.0, 3.813893], [8.361417, 0.0, 8.535904], [11.791601, 0.0, 13.257915], [12.537197, 1.5195, 3.503108], [15.967381, 1.5195, 8.225119], [4.660822, 1.5195, 12.94713], [15.072173, 0.0, 3.593595], [3.765614, 0.0, 8.315606], [7.195798, 0.0, 13.037617], [7.247699, 1.5195, 3.686165], [10.677883, 1.5195, 8.408176], [14.108067, 1.5195, 13.130187], [4.952433, 0.0, 0.028841], [8.382617, 0.0, 4.750852], [11.812801, 0.0, 9.472863], [18.455968, 1.5195, 27.814535], [1.272795, 1.5195, 4.658374], [4.702979, 1.5195, 9.380385], [13.196199, 0.0, 4.73338], [16.626383, 0.0, 9.455391], [5.319824, 0.0, 14.177402], [5.581914, 1.5195, 4.759197], [9.012098, 1.5195, 9.481208], [12.442282, 1.5195, 14.203219], [14.77426, 0.0, 1.795963], [3.467701, 0.0, 6.517974], [6.897885, 0.0, 11.239985], [7.295147, 1.5195, 1.911477], [10.725331, 1.5195, 6.633488], [14.155515, 1.5195, 11.355499], [3.383187, 0.0, 2.924111], [6.813371, 0.0, 7.646122], [10.243555, 0.0, 12.368133], [10.882584, 1.5195, 2.827267], [14.312768, 1.5195, 7.549278], [3.006209, 1.5195, 12.271289], [13.374866, 0.0, 15.230434], [16.815801, 0.0, 19.801147], [5.519993, 0.0, 24.37186], [6.342541, 1.5195, 15.142448], [9.783476, 1.5195, 19.713161], [13.224411, 1.5195, 24.283874], [8.65866, 0.0, 15.110532], [12.099595, 0.0, 19.681245], [15.54053, 0.0, 24.251958], [16.074746, 1.5195, 15.28508], [4.778938, 1.5195, 19.855793], [8.219873, 1.5195, 24.426506], [3.958665, 0.0, 15.379396], [7.3996, 0.0, 19.950109], [10.840535, 0.0, 24.520822], [11.018014, 1.5195, 15.408382], [14.458949, 1.5195, 19.979095], [17.899884, 1.5195, 24.549808], [5.781074, 0.0, 17.440883], [9.222009, 0.0, 22.011596], [12.662944, 0.0, 26.582309], [12.82336, 1.5195, 17.527988], [16.264295, 1.5195, 22.098701], [19.70523, 1.5195, 26.669414], [15.176962, 0.0, 17.834627], [18.617897, 0.0, 22.40534], [7.322089, 0.0, 26.976053], [8.109356, 1.5195, 17.789548], [11.550291, 1.5195, 22.360261], [14.991226, 1.5195, 26.930974], [10.435382, 0.0, 17.712425], [13.876317, 0.0, 22.283138], [17.317252, 0.0, 26.853851], [17.580568, 1.5195, 17.704088], [6.28476, 1.5195, 22.274801], [9.725695, 1.5195, 26.845514], [15.298523, 0.0, 14.127581], [4.002715, 0.0, 18.698294], [7.44365, 0.0, 23.269007], [7.974425, 1.5195, 14.156292], [11.41536, 1.5195, 18.727005], [14.856295, 1.5195, 23.297718], [8.818057, 0.0, 18.710418], [12.258992, 0.0, 23.281131], [15.699927, 0.0, 27.851844], [15.876302, 1.5195, 18.750109], [19.317237, 1.5195, 23.320822], [2.144815, 1.5195, 0.013363], [10.249129, 0.0, 15.907867], [13.690064, 0.0, 20.47858], [17.130999, 0.0, 25.049293], [17.776907, 1.5195, 15.854681], [6.481099, 1.5195, 20.425394], [9.922034, 1.5195, 24.996107], [13.598088, 0.0, 17.020479], [17.039023, 0.0, 21.591192], [5.743215, 0.0, 26.161905], [6.558022, 1.5195, 16.934533], [9.998957, 1.5195, 21.505246], [13.439892, 1.5195, 26.075959]]}, "structure_after_relaxing_A": {"symbols": ["O", "O", "O", "O", "O", "O", "O", "O", "O", "O", "O", "O", "O", "O", "O", "O", "O", "O", "O", "O", "O", "O", "O", "O", "O", "O", "O", "O", "O", "O", "O", "O", "O", "O", "O", "O", "In", "In", "In", "Al", "Al", "Al", "In", "In", "In", "Al", "Al", "Al", "Al", "Al", "Al", "Al", "Al", "Al", "Al", "Al", "Al", "Ga", "Ga", "Ga", "O", "O", "O", "O", "O", "O", "O", "O", "O", "O", "O", "O", "O", "O", "O", "O", "O", "O", "O", "O", "O", "O", "O", "O", "O", "O", "O", "O", "O", "O", "O", "O", "O", "O", "O", "O", "In", "In", "In", "Al", "Al", "Al", "Al", "Al", "Al", "Al", "Al", "Al", "Al", "Al", "Al", "Ga", "Ga", "Ga", "Al", "Al", "Al", "Al", "Al", "Al"], "cell": [[14.736743, 0.0, 0.0], [0.0, 3.039, 0.0], [5.876614, 0.0, 27.878172]], "positions": [[3.131273, 0.0, 1.134412], [6.525689, 0.0, 5.845863], [9.94407, -0.0, 10.549687], [10.715205, 1.5195, 0.941002], [14.348697, 1.5195, 5.714644], [3.044995, 1.5195, 10.436336], [13.122953, -0.0, 0.954537], [1.9228, 0.0, 5.617857], [5.344227, -0.0, 10.335392], [5.889001, 1.5195, 1.190361], [9.150762, 1.5195, 5.930316], [12.556082, 1.5195, 10.628934], [8.318902, 0.0, 1.318832], [11.514463, 0.0, 6.120284], [14.936386, -0.0, 10.824097], [0.749243, 1.5195, 1.276159], [4.21403, 1.5195, 5.995301], [7.639464, 1.5195, 10.711302], [10.059296, 0.0, 3.434689], [13.451847, 0.0, 8.100421], [16.911806, 0.0, 12.810802], [2.644059, 1.5195, 3.438938], [6.075589, 1.5195, 8.15815], [9.5028, 1.5195, 12.858448], [4.934518, 0.0, 3.812019], [8.361417, 0.0, 8.535904], [11.762791, -0.0, 13.222523], [12.520521, 1.5195, 3.466788], [15.967381, 1.5195, 8.225119], [4.713922, 1.5195, 12.950446], [15.064892, -0.0, 3.594151], [3.765614, 0.0, 8.315606], [7.222458, 0.0, 13.015089], [7.299853, 1.5195, 3.629877], [10.677883, 1.5195, 8.408176], [14.059684, 1.5195, 13.064689], [5.051336, 0.0, 0.062536], [8.382617, 0.0, 4.750852], [11.803195, -0.0, 9.443533], [18.300806, 1.5195, 27.897095], [1.272795, 1.5195, 4.658374], [4.696348, 1.5195, 9.366641], [13.176018, -0.0, 4.708138], [16.626383, 0.0, 9.455391], [5.408297, 0.0, 14.181135], [5.589361, 1.5195, 4.737094], [9.012098, 1.5195, 9.481208], [12.409078, 1.5195, 14.155794], [14.723976, -0.0, 1.801189], [3.467701, 0.0, 6.517974], [6.890384, -0.0, 11.21839], [7.497089, 1.5195, 1.836544], [10.725331, 1.5195, 6.633488], [14.135173, 1.5195, 11.297351], [3.381246, -0.0, 2.932396], [6.813371, 0.0, 7.646122], [10.226003, -0.0, 12.333045], [10.847422, 1.5195, 2.780853], [14.312768, 1.5195, 7.549278], [3.059665, 1.5195, 12.270627], [13.337772, -0.0, 15.218255], [16.815801, 0.0, 19.801147], [5.53063, 0.0, 24.386164], [6.555414, 1.5195, 15.197989], [9.783476, 1.5195, 19.713161], [13.222403, 1.5195, 24.286937], [8.773967, 0.0, 15.033509], [12.099595, 0.0, 19.681245], [15.548235, 0.0, 24.255551], [15.88824, 1.5195, 15.290375], [4.778938, 1.5195, 19.855793], [8.235985, 1.5195, 24.44947], [3.712061, -0.0, 15.448089], [7.3996, 0.0, 19.950109], [10.830992, -0.0, 24.517956], [11.052076, 1.5195, 15.410335], [14.458949, 1.5195, 19.979095], [17.903058, 1.5195, 24.554463], [5.768435, -0.0, 17.404524], [9.222009, 0.0, 22.011596], [12.614958, -0.0, 26.578774], [12.829109, 1.5195, 17.526494], [16.264295, 1.5195, 22.098701], [19.710002, 1.5195, 26.681618], [15.180545, 0.0, 17.835062], [18.617897, 0.0, 22.40534], [7.347692, 0.0, 27.013965], [8.130717, 1.5195, 17.817241], [11.550291, 1.5195, 22.360261], [14.922342, 1.5195, 26.957201], [10.44407, 0.0, 17.713785], [13.876317, 0.0, 22.283138], [17.284971, -0.0, 26.871626], [17.538846, 1.5195, 17.759054], [6.28476, 1.5195, 22.274801], [9.765374, 1.5195, 26.906369], [15.189763, -0.0, 14.081353], [4.002715, 0.0, 18.698294], [7.451123, 0.0, 23.296855], [8.138256, 1.5195, 14.071259], [11.41536, 1.5195, 18.727005], [14.861501, 1.5195, 23.313376], [8.84015, 0.0, 18.736324], [12.258992, 0.0, 23.281131], [15.623863, -0.0, 27.866278], [15.869029, 1.5195, 18.778724], [19.317237, 1.5195, 23.320822], [2.171503, 1.5195, 0.061808], [10.300426, 0.0, 15.906085], [13.690064, 0.0, 20.47858], [17.136438, 0.0, 25.068765], [17.55004, 1.5195, 15.929699], [6.481099, 1.5195, 20.425394], [9.936047, 1.5195, 25.053118], [13.604534, 0.0, 17.00981], [17.039023, 0.0, 21.591192], [5.761185, 0.0, 26.191998], [6.599228, 1.5195, 16.978955], [9.998957, 1.5195, 21.505246], [13.386095, 1.5195, 26.086409]]}}, "run_times": ["r²SCAN relaxation of a strained layer in the DFT code, 2 runs (20 atoms): 32 to 40 s each on 16 vCPUs (AMD EPYC).", "r²SCAN bands and permittivity of a strained layer in the DFT code, 2 runs (20 atoms): 42 to 71 s each on 16 vCPUs (AMD EPYC, Intel Xeon).", "r²SCAN, HSE06, dielectric-dependent hybrid and spin–orbit levels of a strained layer in the DFT code, 2 runs (20 atoms): 43 to 83 s each on 16 vCPUs (AMD EPYC).", "r²SCAN relaxation of the superlattice (120 atoms): 61 s on 16 vCPUs (AMD EPYC)."]}